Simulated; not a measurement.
{"formula": "MgIn3", "space_group": "Pm-3m", "property": "surface energy and work function", "of": {"face": "(1 0 0)", "terminations": ["MgIn, with 2 In at 2.30 Å beneath it as cut", "2 In, with MgIn at 2.30 Å beneath it as cut"]}, "method": {"name": "r²SCAN on a slab", "program": "dft", "known_error": "In our r²SCAN tests, work functions were 0.2 eV too low on average and up to 0.7 (37 faces of 16 crystals), and five elements' mean surface energies within 21% of measurement; compounds' are untested."}, "notes": ["The surface stress is rough: in our test on one face of a metal, it went from 0.8 to 1.9 N/m with the mesh and the thickness.", "The cut breaks 18.9 In–In (3.25 Å) and 18.9 Mg–In (3.25 Å) bonds per nm², for the two new faces together.", "The slab's two sides differ, so its energy and stress are their means, and any pair of numbers is in the order of the terminations.", "The slab is bare and stoichiometric. A learned potential (PET-OMat) chose its cut and starting positions, from which r²SCAN relaxed it, with its middle held. A reconstruction may have been missed, and no other thickness was tried."], "structure": {"cell": {"a": 4.598}, "sites": [["Mg", "1a", 0, 0, 0], ["In", "3c", 0, 0.5, 0.5]], "relaxed_in": "r²SCAN", "starting_structure": "a calculated one from the Materials Project", "slab": {"atoms": 12, "thickness_A": 13.8, "surface_cell": {"a": 4.6, "b": 4.6, "gamma": 90.0}}}, "values": {"mean_surface_energy_J_per_m2": 0.5, "work_function_eV": [3.95, 4.17], "mean_tensile_surface_stress_averaged_over_directions_N_per_m": 1.5, "outer_atoms_move_out_from_slab_middle_A": [{"Mg": -0.14, "In": 0.13}, {"In": 0.03}]}, "ground_state": {"method": "r²SCAN", "program": "dft", "energy_above_hull_meV_per_atom": 15, "magnetic_order": "none"}, "run_times": {"this_property": ["The learned potential PET-OMat, first guess at the structure, which DFT may not use (4 atoms): 7 s on 4 vCPUs (Intel Xeon).", "The learned potential PET-OMat, screening and relaxations of candidate slabs, 3 runs (at most 112 atoms): from 20 s (1 face) to 92 s (9 faces) on 16 vCPUs, summing to 2.4 min.", "r²SCAN relaxation in a fixed cell, 5 runs (cell with vacuum): from 15 s (12 atoms, 64 k-points, 4 steps) to 58 s (40 atoms, 24 k-points, 6 steps) on 16 vCPUs (AMD EPYC), summing to 3.0 min.", "r²SCAN single point, 4 runs (cell with vacuum): from 19 s (24 atoms, 81 k-points) to 87 s (40 atoms, 54 k-points) on 16 vCPUs (AMD EPYC), summing to 3.5 min.", "r²SCAN single point, 5 runs: from 11 s (4 atoms, 2,160 k-points) to 44 s (8 atoms, 1,080 k-points) on 4 vCPUs (AMD EPYC), summing to 2.0 min.", "Together these used 2.5 vCPU-hours.", "These runs were for 5 cuts of its faces together."]}}